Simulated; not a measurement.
{"series": "Loss of OiPr from Sn(OiPr)3Z as a radical, in the gas", "what_changes": "the ligand Z, which stays", "about": "These values are gathered from the members' own records, and the series may have further members that aren't given here. A pair of members is compared in the methods that have both. The methods disagree on it if two put it in opposite orders, each by more than any stated margin, and it's otherwise too close to tell if one is within that margin. Signs are counted likewise. A percentage is null where the mean size is within the margin. Agreement between methods doesn't show that they're right.", "quantities": [{"quantity": "the reaction's enthalpy at 298 K, in kJ/mol", "methods_and_checks": ["Single points, in Gaussian bases, on PBE0-D3(BJ) structures, with shared vibrational and spin–orbit terms. CCSD(T) is in a triple-zeta basis, with MP2's correction to quadruple zeta. A member may never have been made. The check that follows covers only the members that are marked as within it. On 36 measured main-group bond enthalpies (nearly all to H, halogens or alkyls, and none of them to Ga or In), ωB97M-V is off by a mean of 10 kJ/mol (3.1%), and passes the marks that were set beforehand."], "members": [{"member": "SnCl(OiPr)3 (Z = Cl)", "ωB97M-V": 320.2, "PBE0-D3(BJ)": 298.4, "r²SCAN-D4": 289.9, "ωB97M(2)": 328.9, "CCSD(T)": 332.8}, {"member": "Sn(NMe2)(OiPr)3 (Z = NMe2, dimethylamido)", "ωB97M-V": 318.6, "PBE0-D3(BJ)": 288.4, "r²SCAN-D4": 269.8, "ωB97M(2)": 325.4}, {"member": "Sn(OiPr)4 (Z = OiPr, isopropoxo)", "ωB97M-V": 325.0, "PBE0-D3(BJ)": 302.6, "r²SCAN-D4": 292.3, "ωB97M(2)": 332.3}], "agreement": {"margin": 4.0, "all methods": {"on_each_member's_sign": {"agree": 3, "disagree": 0}, "on_each_pair's_order": {"agree": 1, "disagree": 0, "too_close_to_tell": 2}}, "PBE0-D3(BJ) against ωB97M-V": {"on_each_member's_sign": {"agree": 3, "disagree": 0}, "on_each_pair's_order": {"agree": 2, "disagree": 0, "too_close_to_tell": 1}, "mean_difference": -24.8, "mean_absolute_difference_as_percent_of_the_mean_size": 7.7, "mean_absolute_difference_in_changes_between_members_as_percent_of_their_mean_size": 131.3}, "r²SCAN-D4 against ωB97M-V": {"on_each_member's_sign": {"agree": 3, "disagree": 0}, "on_each_pair's_order": {"agree": 1, "disagree": 0, "too_close_to_tell": 2}, "mean_difference": -37.3, "mean_absolute_difference_as_percent_of_the_mean_size": 11.6, "mean_absolute_difference_in_changes_between_members_as_percent_of_their_mean_size": 289.1}, "ωB97M(2) against ωB97M-V": {"on_each_member's_sign": {"agree": 3, "disagree": 0}, "on_each_pair's_order": {"agree": 1, "disagree": 0, "too_close_to_tell": 2}, "mean_difference": 7.6, "mean_absolute_difference_as_percent_of_the_mean_size": 2.4, "mean_absolute_difference_in_changes_between_members_as_percent_of_their_mean_size": 29.7}}}, {"quantity": "the length of the bond that breaks, in Å", "methods_and_checks": ["Relaxed in PBE0-D3(BJ), in the DFT code. On 33 measured gas-phase bond lengths, PBE0-D3(BJ) is off by a mean of 0.009 Å (0.5%), and passes the marks that were set beforehand."], "members": [{"member": "SnCl(OiPr)3 (Z = Cl)", "PBE0-D3(BJ)": 1.944}, {"member": "Sn(NMe2)(OiPr)3 (Z = NMe2, dimethylamido)", "PBE0-D3(BJ)": 1.962}, {"member": "Sn(OiPr)4 (Z = OiPr, isopropoxo)", "PBE0-D3(BJ)": 1.952}]}]}